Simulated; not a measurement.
{"material": "amorphous SiO₂/largely crystalline HfO₂ with an oxide layer of 75% Ac and 25% Ce", "family": "dipole layers between amorphous silica and largely crystalline hafnia", "design": {"dopant": "Ac", "codopant": "Ce", "share": 25}, "added_cations_1e14_per_cm2": {"Ac": 5.44, "Ce": 1.81}, "method": "Learned potentials made this structure. NEP89 quenched the two films, and PET-MAD relaxed them, and then, with every mass set to 25 u, melted the middle of the stack at 5000 K, held it at 3200 K for 4.5 ps, cooled it to 1400 K in 9 ps and then to 100 K, and relaxed it. r²SCAN at 500 eV (PAW, Γ point, dipole correction) then relaxed it for up to 12 steps, towards 0.12 eV/Å. Atoms tagged 0 stayed where the potentials put them, and those tagged 2 moved as one body. The undoped stacks' and crystalline oxides' values were calculated beforehand in the DFT code, with the same PAW files. A threshold shift is the vacuum step of a blank, which is the same stack with a layer of HfO₂, less this stack's.", "check_against_measurements": "This method missed its check: for six elements, differences between mean shifts were 0.32 V off, where 0.25 was allowed and predicting no change gives 0.44. That supports a large change's direction, and not its size. The other quantities are unchecked. No measured shift was compared for Ac. No measured shift was compared for Ce.", "limits": "There is no silicon channel, gate metal or fixed charge, and the layer was put at the interface by hand. The potentials have no explicit long-range electrostatics. PET-MAD's energies favour large dipoles more than r²SCAN's do, so it probably exaggerates differences between layers. The slab's free faces can set its gap. The melt's height is fixed by an assumed volume for each oxide, which the added thickness mostly repeats.", "note": "This is one small glass. Its step scatters from glass to glass by 0.6 to 1.2 V, depending on the layer, so only the mean of many is a prediction. A state's shares are as the DFT code divides it among the atoms, and another division would give other shares.", "zero_of_the_shifts": "The blank only adds HfO₂ to HfO₂, which should shift nothing, yet its vacuum step lies 0.26 ± 0.05 V from that of the stack with no layer, for an unknown cause. So the zero of these shifts is unsure by about that much, and those from the blank were mostly more negative than the measured ones.", "threshold_shift_of_all_cells_V": {"mean": -0.518, "standard_error": 0.067, "cells": 126, "mean_from_the_stack_with_no_layer": -0.249}, "r2SCAN": {"vacuum_step_hafnia_less_silica_eV": -2.01, "slab_gap_eV": 1.744, "highest_filled_state_shares": {"O": 0.94, "Si": 0.03, "Hf": 0.0, "Ac": 0.03, "Ce": 0.0}, "lowest_empty_state_shares": {"O": 0.04, "Si": 0.0, "Hf": 0.0, "Ac": 0.0, "Ce": 0.96}, "threshold_shift_V": 0.641, "largest_force_left_eV_per_angstrom": 0.103, "dopants": {"Ac": {"effective_coordination_number": 6.54, "oxygen_bond_angstrom": 2.567, "share_of_its_oxygens_on_Si": 0.5, "share_of_its_oxygens_on_Hf": 0.5}, "Ce": {"effective_coordination_number": 3.96, "oxygen_bond_angstrom": 2.16, "share_of_its_oxygens_on_Si": 0.27, "share_of_its_oxygens_on_Hf": 0.64}}, "Si_O_Si_bridges": 42, "oxygens_on_one_Si": 13, "O_O_bonds": 0}, "structure_from_the_learned_potentials": {"cell_angstrom": [10.5, 10.5, 30.0], "elements": "O O Si O O O O Si Si O O Si O O O Si O O Si Si Si O O Si O O O Si O O Si Si O O O O O Si Si O O O Si Si O O Si O O Si O O O O O O O O O Si O Si Si O O O O Si Si O O Si Hf O O O Hf Hf O O O Hf O Hf O Hf Hf O O Hf Hf O O O O Hf O O O O Hf Hf O Hf Hf O O O O O O O O O Hf Hf Hf Hf O O O O O Hf O O Hf O O O O Hf O O O Hf Hf O O O Hf O O O O O Ac O O Ac O O Ac O O O O O Ac Ac O O Ce Ac Ce", "tags": "100010111010110001101101111100110011101101010001000101011110010100001000112212121111212222222122211212122112112211121222122111111112122211221221111111111111111111111", "positions_angstrom": [[9.031, 1.012, 12.729], [0.514, 7.755, 8.106], [7.578, 5.099, 6.144], [5.448, 2.96, 7.498], [7.017, 5.55, 14.545], [6.96, 9.418, 5.927], [10.254, 9.346, 11.787], [9.255, 5.897, 11.34], [2.697, 0.515, 9.632], [1.35, 4.02, 5.56], [3.296, 1.782, 12.87], [0.034, 3.964, 6.544], [1.452, 1.319, 10.221], [5.213, 10.15, 12.887], [3.249, 5.728, 5.79], [6.077, 6.374, 8.398], [7.47, 6.648, 5.571], [9.832, 6.221, 9.855], [8.803, 10.117, 11.949], [3.808, 7.034, 6.554], [6.049, 3.086, 10.739], [7.758, 6.36, 11.676], [5.039, 7.69, 5.726], [6.796, 4.14, 15.216], [1.9, 4.796, 12.008], [7.99, 10.355, 10.566], [7.337, 2.386, 9.923], [6.07, 6.107, 11.528], [6.71, 7.757, 7.831], [0.316, 5.029, 7.736], [7.842, 0.892, 9.331], [4.329, 0.81, 12.081], [4.504, 6.445, 7.928], [2.979, 3.756, 7.631], [8.23, 3.308, 15.172], [3.626, 10.483, 10.892], [10.116, 6.878, 12.441], [4.164, 3.02, 8.455], [0.666, 8.136, 12.423], [6.193, 4.388, 11.759], [4.05, 3.232, 5.307], [1.959, 6.001, 9.605], [5.555, 2.891, 5.892], [1.78, 8.058, 15.368], [9.461, 0.794, 8.738], [3.743, 1.508, 8.864], [9.966, 0.881, 7.209], [5.551, 1.844, 11.667], [0.534, 10.145, 6.896], [2.902, 4.169, 6.04], [2.411, 9.718, 8.636], [6.048, 6.385, 9.955], [6.595, 4.036, 5.38], [6.213, 8.906, 14.806], [0.008, 2.388, 6.932], [7.735, 9.262, 12.866], [5.736, 7.438, 12.526], [4.116, 5.878, 11.575], [3.354, 3.915, 15.975], [0.559, 6.25, 8.747], [9.084, 4.483, 5.979], [6.173, 8.831, 13.164], [1.488, 8.949, 7.55], [4.818, 3.636, 9.811], [8.576, 0.774, 6.399], [6.12, 1.372, 5.717], [6.996, 5.216, 7.68], [7.029, 0.372, 6.653], [2.533, 6.056, 11.159], [2.605, 8.134, 6.664], [6.599, 0.377, 8.278], [6.583, 7.89, 6.207], [4.226, 0.034, 20.616], [9.015, 7.973, 15.879], [6.542, 5.454, 24.684], [1.623, 0.206, 22.878], [7.25, 1.875, 19.008], [2.734, 8.953, 23.16], [9.35, 0.84, 15.991], [9.4, 3.704, 22.68], [2.88, 8.96, 21.004], [1.769, 1.786, 19.155], [1.075, 8.556, 13.947], [9.569, 3.781, 20.604], [4.1, 1.956, 24.649], [4.84, 9.17, 16.187], [0.148, 0.202, 24.266], [4.153, 0.206, 22.684], [9.349, 1.955, 24.64], [2.737, 1.956, 23.169], [7.984, 5.453, 23.157], [9.347, 5.458, 24.636], [6.544, 8.949, 24.685], [3.259, 1.91, 20.947], [1.291, 1.954, 24.693], [5.399, 0.2, 24.269], [4.151, 3.703, 22.685], [8.247, 9.064, 21.062], [1.005, 2.557, 17.521], [6.87, 3.701, 22.878], [4.182, 3.858, 20.488], [5.398, 7.201, 24.263], [0.35, 2.106, 20.535], [5.398, 3.702, 24.27], [7.986, 1.953, 23.162], [8.285, 5.449, 20.988], [2.952, 5.422, 21.063], [1.621, 3.704, 22.879], [5.932, 0.468, 19.746], [5.37, 8.672, 20.642], [9.398, 7.202, 22.673], [6.87, 0.202, 22.875], [1.331, 9.044, 16.606], [0.24, 7.62, 18.642], [10.147, 2.775, 16.032], [0.146, 3.704, 24.268], [6.904, 9.103, 19.439], [2.734, 5.455, 23.163], [1.29, 5.456, 24.687], [9.402, 0.207, 22.678], [1.293, 6.531, 15.577], [4.148, 7.201, 22.679], [6.543, 1.95, 24.689], [4.039, 7.101, 20.532], [8.273, 1.857, 20.987], [6.733, 1.694, 17.126], [9.647, 0.177, 20.585], [6.162, 4.375, 16.703], [8.37, 0.034, 18.918], [9.958, 4.71, 16.698], [2.984, 7.39, 18.86], [0.145, 7.203, 24.26], [5.268, 5.642, 19.988], [1.617, 7.204, 22.868], [4.1, 8.951, 24.635], [7.984, 8.952, 23.155], [1.664, 8.915, 19.247], [5.869, 8.604, 17.779], [6.868, 7.203, 22.868], [1.292, 8.95, 24.685], [9.634, 7.179, 20.428], [9.35, 8.954, 24.63], [4.099, 5.456, 24.64], [0.15, 5.353, 20.012], [0.474, 0.1, 18.906], [9.506, 4.414, 11.87], [7.161, 5.413, 18.539], [8.182, 7.534, 19.026], [3.398, 8.108, 15.374], [3.7, 4.07, 13.521], [0.28, 8.904, 20.806], [3.021, 3.492, 18.897], [9.415, 5.901, 14.651], [3.042, 0.137, 18.955], [1.97, 7.557, 11.664], [8.554, 3.453, 18.905], [5.713, 3.149, 19.34], [0.599, 3.139, 14.409], [7.301, 1.012, 14.698], [0.456, 2.567, 11.998], [5.737, 3.027, 14.618], [4.553, 0.571, 16.05], [9.67, 9.363, 17.066], [1.518, 5.379, 17.727], [4.601, 2.644, 16.916]]}, "structure_after_r2SCAN": {"cell_angstrom": [10.5, 10.5, 30.0], "elements": "O O Si O O O O Si Si O O Si O O O Si O O Si Si Si O O Si O O O Si O O Si Si O O O O O Si Si O O O Si Si O O Si O O Si O O O O O O O O O Si O Si Si O O O O Si Si O O Si Hf O O O Hf Hf O O O Hf O Hf O Hf Hf O O Hf Hf O O O O Hf O O O O Hf Hf O Hf Hf O O O O O O O O O Hf Hf Hf Hf O O O O O Hf O O Hf O O O O Hf O O O Hf Hf O O O Hf O O O O O Ac O O Ac O O Ac O O O O O Ac Ac O O Ce Ac Ce", "tags": "100010111010110001101101111100110011101101010001000101011110010100001000112212121111212222222122211212122112112211121222122111111112122211221221111111111111111111111", "positions_angstrom": [[9.094, 0.777, 12.634], [0.514, 7.755, 8.106], [7.578, 5.099, 6.144], [5.448, 2.96, 7.498], [6.897, 5.06, 14.494], [6.96, 9.418, 5.927], [10.278, 9.086, 11.807], [9.276, 5.717, 11.338], [2.72, 0.485, 9.619], [1.35, 4.02, 5.56], [3.268, 1.61, 12.85], [0.034, 3.964, 6.544], [1.455, 1.246, 10.199], [5.232, 9.994, 12.811], [3.249, 5.728, 5.79], [6.077, 6.374, 8.398], [7.47, 6.648, 5.571], [9.854, 6.149, 9.877], [8.847, 9.896, 11.848], [3.808, 7.034, 6.554], [6.049, 2.967, 10.723], [7.776, 6.171, 11.665], [5.039, 7.69, 5.726], [6.631, 3.684, 15.21], [1.955, 4.616, 11.944], [8.043, 10.177, 10.467], [7.355, 2.286, 9.949], [6.092, 5.948, 11.494], [6.71, 7.757, 7.831], [0.316, 5.029, 7.736], [7.864, 0.818, 9.326], [4.325, 0.675, 12.054], [4.504, 6.445, 7.928], [2.979, 3.756, 7.631], [8.062, 2.905, 15.439], [3.65, 10.379, 10.833], [10.113, 6.626, 12.498], [4.164, 3.02, 8.455], [0.653, 7.875, 12.491], [6.195, 4.247, 11.759], [4.05, 3.232, 5.307], [1.968, 5.978, 9.577], [5.555, 2.891, 5.892], [1.919, 7.427, 15.242], [9.461, 0.794, 8.738], [3.743, 1.508, 8.864], [9.966, 0.881, 7.209], [5.522, 1.73, 11.63], [0.534, 10.145, 6.896], [2.902, 4.169, 6.04], [2.411, 9.718, 8.636], [6.088, 6.313, 9.944], [6.595, 4.036, 5.38], [6.218, 8.704, 14.703], [0.008, 2.388, 6.932], [7.723, 9.072, 12.736], [5.733, 7.242, 12.497], [4.142, 5.743, 11.48], [3.226, 3.338, 15.775], [0.559, 6.25, 8.747], [9.084, 4.483, 5.979], [6.164, 8.65, 13.065], [1.488, 8.949, 7.55], [4.84, 3.588, 9.812], [8.576, 0.774, 6.399], [6.12, 1.372, 5.717], [6.996, 5.216, 7.68], [7.029, 0.372, 6.653], [2.551, 5.913, 11.127], [2.605, 8.134, 6.664], [6.599, 0.377, 8.278], [6.583, 7.89, 6.207], [4.373, -0.881, 20.356], [9.072, 7.499, 15.706], [6.717, 4.532, 24.424], [1.798, -0.716, 22.618], [7.335, 0.943, 18.722], [2.909, 8.03, 22.9], [9.357, 0.365, 15.929], [9.575, 2.782, 22.419], [3.02, 8.056, 20.749], [1.927, 0.952, 18.984], [1.062, 8.23, 14.049], [9.738, 2.838, 20.334], [4.275, 1.034, 24.388], [4.781, 8.63, 16.042], [0.323, -0.72, 24.005], [4.328, -0.716, 22.424], [9.524, 1.033, 24.379], [2.912, 1.033, 22.908], [8.159, 4.531, 22.896], [9.522, 4.536, 24.375], [6.718, 8.026, 24.424], [3.399, 1.012, 20.716], [1.466, 1.032, 24.432], [5.574, -0.722, 24.009], [4.326, 2.78, 22.424], [8.389, 8.197, 20.812], [1.045, 1.935, 17.496], [7.044, 2.779, 22.617], [4.406, 2.992, 20.259], [5.572, 6.278, 24.002], [0.54, 1.197, 20.392], [5.573, 2.78, 24.01], [8.161, 1.03, 22.901], [8.432, 4.457, 20.734], [3.114, 4.52, 20.817], [1.795, 2.782, 22.618], [6.114, -0.425, 19.592], [5.513, 7.76, 20.365], [9.573, 6.28, 22.412], [7.045, -0.72, 22.614], [1.64, 8.275, 16.638], [0.373, 6.724, 18.435], [9.989, 2.334, 16.261], [0.32, 2.781, 24.007], [7.04, 8.186, 19.153], [2.909, 4.533, 22.902], [1.465, 4.534, 24.426], [9.577, -0.715, 22.417], [1.389, 5.912, 15.323], [4.323, 6.279, 22.418], [6.718, 1.028, 24.428], [4.185, 6.204, 20.268], [8.432, 0.961, 20.728], [6.572, 0.897, 16.91], [9.769, -0.72, 20.325], [5.845, 3.864, 16.628], [8.506, -0.879, 18.607], [9.856, 4.284, 16.842], [3.133, 6.526, 18.598], [0.32, 6.281, 23.999], [5.408, 4.774, 19.711], [1.792, 6.282, 22.607], [4.275, 8.029, 24.374], [8.159, 8.03, 22.894], [1.797, 8.047, 18.944], [5.882, 7.987, 17.538], [7.043, 6.28, 22.607], [1.467, 8.028, 24.424], [9.794, 6.286, 20.159], [9.524, 8.032, 24.369], [4.273, 4.534, 24.379], [0.308, 4.441, 19.83], [0.607, -0.704, 18.667], [9.527, 4.228, 11.88], [7.425, 4.441, 18.29], [8.254, 6.59, 18.861], [3.531, 7.455, 15.052], [3.833, 3.984, 13.43], [0.418, 8.04, 20.537], [3.27, 2.585, 18.656], [9.446, 5.226, 14.534], [3.181, -0.72, 18.731], [1.984, 7.364, 11.742], [8.839, 2.364, 18.53], [6.016, 2.312, 19.284], [0.234, 2.899, 14.57], [7.362, 0.651, 14.502], [0.576, 2.363, 12.084], [5.689, 2.54, 14.494], [4.143, -0.049, 15.972], [9.892, 8.887, 16.71], [1.697, 4.647, 17.537], [4.469, 1.981, 16.628]]}, "run_times": ["melt and quench of 2 cells with the learned potential PET-MAD, 64 runs (165 atoms): 2,107 to 7,137 s each on 4 vCPUs (AMD EPYC, Intel Xeon).", "r²SCAN relaxation, 128 runs (165 atoms): 450 to 18,720 s each on 16 vCPUs (AMD EPYC, Intel Xeon).", "HSE06 single point, 4 runs (165 atoms): 809 to 3,202 s each on 16 vCPUs (AMD EPYC, Intel Xeon)."]}